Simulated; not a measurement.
{"title": "H₂O breaking the Si–Si back bond of (*Si)(*SiH)₂SiH, with a second H₂O as the proton's relay, on Si(110), with one H on each top Si atom", "sort": "cleavage of a back bond", "process": "chemical etching, by neutral molecules or atoms in a vacuum, with no ions, light or solvent", "equation": "(*Si)(*SiH)₂SiH + H₂O(g) + H₂O(g) → (*SiH)₂SiH(OH) + *SiH + H₂O(g)", "notation": "A star marks an atom that is bound to the rest of the solid, a dot a dangling bond, and (g) one molecule or atom in the gas.", "surface": "Si(110), with one H on each top Si atom.", "molecules": ["H₂O, water"], "series": [{"series": "A molecule breaks one of a surface atom's bonds (the proton's relay: H₂O; the surface: Si(110), with one H on each top Si atom; the site: 1; the bond: to *Si (a back bond); the atom's end groups: H; the atom's bonds to the solid: 3)", "what_changes": "the etchant", "here": "H₂O"}, {"series": "A molecule breaks one of a surface atom's bonds (the etchant: H₂O; the surface: Si(110), with one H on each top Si atom; the site: 1; the bond: to *Si (a back bond); the atom's end groups: H; the atom's bonds to the solid: 3)", "what_changes": "the proton's relay", "here": "H₂O"}, {"series": "A molecule breaks one of a surface atom's bonds (the etchant: H₂O; the proton's relay: H₂O; the surface: Si(110), with one H on each top Si atom; the site: 1; the atom's end groups: H; the atom's bonds to the solid: 3; the kind of bond: one to the solid)", "what_changes": "the bond", "here": "to *Si (a back bond)"}, {"series": "A molecule breaks one of a surface atom's bonds (the etchant: H₂O; the proton's relay: H₂O; the surface: Si(110), with one H on each top Si atom; the site: 1; the bond: to *Si (a back bond); the atom's bonds to the solid: 3)", "what_changes": "the atom's end groups", "here": "H"}, {"series": "A molecule breaks one of a surface atom's bonds (the etchant: H₂O; the proton's relay: H₂O; the atom's end groups: H; the atom's bonds to the solid: 3; the kind of bond: one to the solid)", "what_changes": "the surface and its site, and where an atom has unlike bonds the one that breaks", "here": "Si(110), with one H on each top Si atom; site 1; (*Si)(*SiH)₂SiH; bond to *Si (a back bond)"}], "method": {"slab": "The slab was cut from the bulk crystal, with 5 atomic layers and an H-capped back. The lowest layer and its H are held. For this record DFT relaxed all but the 24 held atoms of the slab's 84 (Si₆₀H₂₄), in a periodic cell of 11.53 by 10.87 Å at 90° (1.25 nm²) that is 27.5 Å high. The cell's sides and the held atoms' places were set beforehand, with our DFT code, another plane-wave PAW code.", "dft": "Plane-wave PAW DFT in VASP 6.6.1, with a cutoff of 500 eV, a 2×2 mesh of k-points shifted from Γ by 0.5 and 0.5 of a step, Gaussian smearing of 0.01 eV and a dipole correction. Each gas is one molecule in a box, at the same cutoff. The PAW datasets are VASP's H_GW, O_GW_new and Si, whose projectors are applied in real space on slabs. Structures were converged on r²SCAN+rVV10's own forces, to 0.03 eV/Å unless a doubt says otherwise, by our optimiser, in which a learned potential only chooses the next point. Each energy is then a single point from a fresh start, with its total moment held at a whole number. Where a closed shell on a slab had orbitals that polarise easily, or a narrow gap, a start with opposed moments was tried too, and a triplet if that won, if the gap was narrow or, in r²SCAN+rVV10, if one atom had filled and empty levels close together. A molecule with a small gap was tried at other total moments. Other methods began from r²SCAN+rVV10's moments, and on a slab kept an open shell's total. The lowest state is given, and that search can miss a lower one. The values in HSE06-D3(BJ), rev-vdW-DF2 and RPBE are such single points on r²SCAN+rVV10's structures, and not those methods' own minima or saddles. RPBE has no dispersion term, so can put a state that dispersion binds, as it does a large adsorbed molecule, far too high. Short launches in RPBE start each run, seed its spins, and print the charges of r²SCAN+rVV10's orbitals, which they then hold still. Their energies and forces, of which VASP can warn, aren't used. HSE06's exact exchange is on VASP's coarser grid (PRECFOCK = Fast), which by an estimate puts about 1% of such cases off by 0.02 to 0.05 eV, or over 10% of a small value.", "search": "Paths were searched with the potential PET-MAD (PET-MAD-S 1.6, learned from r²SCAN without spin), with D3(BJ) added. From 1 choice of reacting atoms it relaxed 179 poses with the bonds half made, tried to climb from 28 of them to saddles, and drove the bonds from 16 other starts, and found 15 paths, repeats included. 9 of the lowest paths were then tried in DFT. The record gives one that runs downhill from the gas if there is one, and otherwise the lowest, preferring those without side reactions. Each saddle has a negative curvature in DFT, and was followed down on both sides. A lower path, or another reaction altogether, may exist. Any barrier between the gas and the path's start wasn't searched for in DFT. Beside those counts, a second search from 34 new starts, with another learned potential, offered DFT two further paths. The path that is given came from it. The lowest product was also sought by a second search, from new starts. Adsorbed forms were then sought again, by 234 relaxations on PET-MAD, this time also keeping those in which a proton passes to a base. DFT relaxed none of the new forms.", "clusters": "A value “on a cluster” is the slab's in HSE06-D3(BJ), plus the named method's less HSE06-D3(BJ)'s on H20O2Si7, which is cut from each structure around the reacting atoms, with H on its 13 cut bonds. A gas is its own cluster. Those runs are PySCF's, all-electron and scalar-relativistic (X2C), with density fitting and no counterpoise correction. The functionals are in x2c-TZVPPall with added diffuse functions, and the VV10 and rVV10 terms are evaluated on densities that were converged without them. CCSD(T) is on restricted Hartree–Fock orbitals in x2c-TZVPPall, with a frozen core, and without the empty natural orbitals that MP2 and HSE06 hardly fill. MP2 adds those orbitals and the step to x2c-QZVPPall with diffuse functions, without extrapolating. Whatever the cluster leaves out, such as most of a molecule's binding by dispersion, stays the hybrid's. As a test of the cut, the change from r²SCAN+rVV10 to HSE06-D3(BJ) in the reaction energy differs by 0.07 eV between cluster and slab, or 33% of that value. In six steps of deposition, ωB97M-V's values on a cluster lay a mean 0.07 eV (6%) from its values on the whole slab in our DFT code, mostly binding more, and 0.19 eV (25%) for one adsorption.", "zero_point_terms": "They are harmonic, from the vibrations of 16 atoms at and around the reacting bonds, with all the others held. DFT's are from central differences of 0.03 Å, which soften the turning of an X–H, so that a free H₂'s or HF's reads up to about 200i cm⁻¹. "}, "known_errors": ["Where 17 saddles from the same search were set against experiments, mostly for small molecules on silicon and metals, r²SCAN+rVV10's energy from the gas was off by 0.38 eV on average (70% of their mean size), and too low in 16. Against seven measured activation energies of eliminations from silanes, halodisilanes and germanes in the gas, r²SCAN+rVV10 with zero-point terms was off by 0.18 eV on average (8%), and missed our mark on the changes between like reactions (0.28 eV off, or about 100% of their mean size). On those molecules ωB97M-V (7%) and CCSD(T) (5%) met our marks. The highest step of one atom's removal didn't predict the measured activation energies of eight whole etches of Si and SiO₂, and missed our mark. Three of those, all by halogens or their atoms, had a stage for which no path to a stable product was found, and the other five were off by 0.8 eV on average (about 80%). These checks, and any counts of repeated searches, are from calculations in our DFT code, another code. The quickest 26 of 28 steps that were searched afresh in both codes had the same sort of outcome, though in one a search found only a part of the path. Their r²SCAN+rVV10 barriers and other energies differed by a mean 0.018 eV (under 2%), and by at most 0.05 eV but for two reaction energies (0.13 and 0.28 eV), whose searches probably found different products. The other 2 weren't compared.", "In a random 44 steps with a whole barrier, a harder search from another seed moved that by a mean 0.04 eV (3%), and lowered no highest saddle by over 0.05 eV, but in two it found only a barrier 0.3 or 0.5 eV (5 or 48%) higher. Of eight with a partial or stray path, it lowered one by 1.05 eV (75% of those barriers' mean). Of 11 with no barrier, it gave a saddle in one. ", "Energies are electronic ones, extrapolated to no smearing, with no zero-point, thermal or entropy terms and no spin–orbit coupling. They hold for this slab and coverage, and the slab's size wasn't varied for this case.", "A lower adsorbed form may still lie nearby. "], "doubts": ["Some of these results are doubtful; see the notes after them."], "reacting_bonds": {"mechanism_searched": "The reacting Si atom gains OH, and the Si atom from which it parts gains H. The proton goes by way of a second H₂O, which takes it and gives up one of its own.", "site_and_mechanism": "by a relay", "bonds_to_form": ["Si49–O85", "O88–H86", "Si46–H89"], "bonds_to_break": ["O85–H86", "O88–H89", "Si49–Si46"]}, "outcome": "One saddle was found on the path.", "values": [{"quantity": "barrier, for a later part of the step", "definition": "The energy of the saddle less that of the adsorbed complex. The path itself starts 1.58 eV above the latter, and no barrier between those two was calculated.", "eV": {"r²SCAN+rVV10": 1.75, "CCSD(T) on a cluster": 1.98, "HSE06-D3(BJ)": 1.78, "rev-vdW-DF2": 1.68, "RPBE": 2.1, "ωB97M-V on a cluster": 1.83}, "agreement": "The slab's 3 methods with dispersion span 0.10 eV, or 6% of r²SCAN+rVV10's value.", "zero_point_term_to_add_eV": {"r²SCAN+rVV10": 0.0}}, {"quantity": "saddle's energy from the gas, for a later part of the step", "definition": "The energy of the saddle less that of the reactants apart. It's negative where the saddle lies below the gas's level.", "eV": {"r²SCAN+rVV10": 1.21, "CCSD(T) on a cluster": 1.52, "HSE06-D3(BJ)": 1.28, "rev-vdW-DF2": 1.19, "RPBE": 2.03, "ωB97M-V on a cluster": 1.33}, "agreement": "The slab's 3 methods with dispersion agree on the sign, and span 0.09 eV, or 7% of r²SCAN+rVV10's value. RPBE, without dispersion, has the same sign as r²SCAN+rVV10.", "zero_point_term_to_add_eV": {"r²SCAN+rVV10": 0.12}}, {"quantity": "reverse barrier, for a part of the step", "definition": "The energy of the saddle less that of the path's end.", "eV": {"r²SCAN+rVV10": 1.8, "CCSD(T) on a cluster": 1.97, "HSE06-D3(BJ)": 1.65, "rev-vdW-DF2": 1.7, "RPBE": 2.0, "ωB97M-V on a cluster": 1.87}, "agreement": "The slab's 3 methods with dispersion span 0.15 eV, or 8% of r²SCAN+rVV10's value.", "zero_point_term_to_add_eV": {"r²SCAN+rVV10": 0.06}}, {"quantity": "adsorption energy", "definition": "The energy of the adsorbed complex less that of the reactants apart. It's negative where the gas binds, before it reacts. Only places near the reacting sites were searched.", "eV": {"r²SCAN+rVV10": -0.54, "CCSD(T) on a cluster": -0.46, "HSE06-D3(BJ)": -0.49, "rev-vdW-DF2": -0.5, "RPBE": -0.07, "ωB97M-V on a cluster": -0.5}, "agreement": "The slab's 3 methods with dispersion agree on the sign, and span 0.05 eV, or 9% of r²SCAN+rVV10's value. RPBE, without dispersion, has the same sign as r²SCAN+rVV10.", "zero_point_term_to_add_eV": {"r²SCAN+rVV10": 0.12}}, {"quantity": "reaction energy", "definition": "The energy of the products apart less that of the reactants apart. It's negative where the step releases energy. The surface after was relaxed from this path's end, and may not be in its lowest form.", "eV": {"r²SCAN+rVV10": -0.21, "CCSD(T) on a cluster": -0.13, "HSE06-D3(BJ)": -0.02, "rev-vdW-DF2": -0.16, "RPBE": 0.17, "ωB97M-V on a cluster": -0.21}, "agreement": "The slab's 3 methods with dispersion agree on the sign, and span 0.19 eV, or 90% of r²SCAN+rVV10's value. RPBE, without dispersion, has the opposite sign to r²SCAN+rVV10.", "zero_point_term_to_add_eV": {"r²SCAN+rVV10": -0.01}}, {"quantity": "reaction energy to the lowest product found", "definition": "The same equation's energy, to the lowest product of a separate search over sites and conformers, which a learned potential proposed and DFT relaxed. No path to that product was calculated. This case's series take this value. Its route or site: by a relay. In it Si46 is bonded to H89, Si28, Si39 and Si37; Si49 is bonded to H73, O85, Si56 and Si58; O85 is bonded to H87 and Si49; H89 is bonded to Si46.", "eV": {"r²SCAN+rVV10": -0.28, "HSE06-D3(BJ)": -0.1, "rev-vdW-DF2": -0.23, "RPBE": 0.05}, "agreement": "The slab's 3 methods with dispersion agree on the sign, and span 0.18 eV, or 64% of r²SCAN+rVV10's value. RPBE, without dispersion, has the opposite sign to r²SCAN+rVV10."}, {"quantity": "reaction energy before anything leaves", "definition": "The energy of the path's end less that of the reactants apart.", "eV": {"r²SCAN+rVV10": -0.58, "CCSD(T) on a cluster": -0.45, "HSE06-D3(BJ)": -0.37, "rev-vdW-DF2": -0.52, "RPBE": 0.03, "ωB97M-V on a cluster": -0.54}, "agreement": "The slab's 3 methods with dispersion agree on the sign, and span 0.21 eV, or 36% of r²SCAN+rVV10's value.", "zero_point_term_to_add_eV": {"r²SCAN+rVV10": 0.07}}, {"quantity": "desorption energy of what leaves", "definition": "The energy of the products apart less that of the path's end. It includes the surface's relaxation afterwards, and no barrier to it was searched for.", "eV": {"r²SCAN+rVV10": 0.38, "CCSD(T) on a cluster": 0.32, "HSE06-D3(BJ)": 0.35, "rev-vdW-DF2": 0.36, "RPBE": 0.14, "ωB97M-V on a cluster": 0.33}, "agreement": "The slab's 3 methods with dispersion agree on the sign, and span 0.03 eV, or 8% of r²SCAN+rVV10's value. RPBE, without dispersion, has the same sign as r²SCAN+rVV10.", "zero_point_term_to_add_eV": {"r²SCAN+rVV10": -0.07}}], "notes": ["No rate is given, since the barrier or the vibrations that were calculated don't support one."], "states": {"about": "All of these are r²SCAN+rVV10's, unless a key names another method. An atom's number is its place in the cell, and a bonded neighbour is any atom within about 1.3 times the sum of the covalent radii, which at a saddle can be a mere contact. Energies count from the surface before the step, with any arriving gas far away. An imaginary wavenumber is from DFT's curvature along a direction that the optimiser's model gave, so its size is roughly a lower limit. Stiff vibrations are the harmonic ones above 1300 cm⁻¹, of the atoms around the reacting bonds alone. A slab's gap and edges are those of the whole thin slab at its k-points, surface states and underside included, so they aren't the material's own. Those points omit Γ, so they can overstate even the slab's gap, and serve only to compare states. Where a molecule has no bound empty level, its LUMO is a state of its box. The dipole is the whole cell's, and is positive where its positive end is on top. Bader's charges are left out where their basins were doubtful, and on a slab with covalent bonds between like atoms, where their signs can mislead. Hirshfeld's are on another scale, and are usually several times smaller. ", "in_order": [{"state": "the surface before the step", "is": "a minimum", "lengths_Å": {"Si49–Si46": 2.35}, "stiff_vibrations_per_cm": [2145, 2146, 2150], "bonded_neighbours_Å": {"Si46": "Si49 2.35, Si28 2.35, Si37 2.35, Si39 2.35", "Si49": "H73 1.49, Si56 2.34, Si58 2.34, Si46 2.35"}, "hirshfeld_charges_e": {"Si46": 0.0, "Si49": 0.07}, "gap_eV": {"r²SCAN+rVV10": 2.07, "HSE06-D3(BJ)": 2.51}, "band_edges_from_the_vacuum_eV": {"r²SCAN+rVV10": {"highest_filled": -5.31, "lowest_empty": -3.23}, "HSE06-D3(BJ)": {"highest_filled": -5.54, "lowest_empty": -3.03}}, "dipole_e_Å": 0.0}, {"state": "the first arriving gas", "is": "a molecule of H₂O", "lengths_Å": {"O85–H86": 0.96}, "stiff_vibrations_per_cm": [1629, 3778, 3882], "bonded_neighbours_Å": {"O85": "H86 0.96, H87 0.96", "H86": "O85 0.96"}, "hirshfeld_charges_e": {"O85": -0.31, "H86": 0.15}, "homo_lumo_gap_eV": {"r²SCAN+rVV10": 7.19, "HSE06-D3(BJ)": 7.95}}, {"state": "the second arriving gas", "is": "a molecule of H₂O", "lengths_Å": {"O88–H89": 0.96}, "stiff_vibrations_per_cm": [1629, 3778, 3882], "bonded_neighbours_Å": {"O88": "H89 0.96, H90 0.96", "H89": "O88 0.96"}, "hirshfeld_charges_e": {"O88": -0.31, "H89": 0.15}, "homo_lumo_gap_eV": {"r²SCAN+rVV10": 7.19, "HSE06-D3(BJ)": 7.95}}, {"state": "the adsorbed complex", "is": "a minimum off the path, the lowest that was found with the gas whole, which may lie at another site", "energy_eV": -0.54, "lengths_Å": {"O88–H86": 1.86, "O85–H86": 0.97, "O88–H89": 0.97, "H89–H77": 1.9, "O85–Si49": 3.16}, "bonded_neighbours_Å": {"Si49": "H73 1.49, Si58 2.34, Si56 2.35, Si46 2.35", "H77": "Si53 1.50", "O85": "H87 0.96, H86 0.97", "H86": "O85 0.97", "O88": "H90 0.96, H89 0.97", "H89": "O88 0.97"}, "hirshfeld_charges_e": {"Si49": 0.07, "H77": -0.07, "O85": -0.3, "H86": 0.1, "O88": -0.25, "H89": 0.13}, "gap_eV": {"r²SCAN+rVV10": 2.07, "HSE06-D3(BJ)": 2.51}, "dipole_e_Å": -0.01}, {"state": "the path's start", "is": "a minimum", "energy_eV": 1.04, "lengths_Å": {"Si49–O85": 1.75, "O88–H86": 1.16, "Si46–H89": 3.9, "O85–H86": 1.23, "O88–H89": 1.0, "Si49–Si46": 3.57}}, {"state": "the saddle", "is": "a saddle", "energy_eV": 1.21, "lengths_Å": {"Si49–O85": 1.76, "O88–H86": 1.16, "Si46–H89": 2.78, "O85–H86": 1.22, "O88–H89": 0.98, "Si49–Si46": 3.83}, "angles_deg": {"H86–O85–Si49": 122, "Si46–Si49–O85": 91, "O85–H86–O88": 175, "H89–O88–H86": 105, "O88–H89–Si46": 136, "Si49–Si46–H89": 63}, "imaginary_wavenumber_per_cm": 210, "bonded_neighbours_Å": {"Si46": "Si37 2.37, Si39 2.37, Si28 2.38", "Si49": "H73 1.50, O85 1.76, Si56 2.34, Si58 2.35", "O85": "H87 0.96, H86 1.22, Si49 1.76", "H86": "O88 1.16, O85 1.22", "O88": "H89 0.98, H90 1.00, H86 1.16", "H89": "O88 0.98"}, "hirshfeld_charges_e": {"Si46": -0.12, "Si49": 0.21, "O85": -0.19, "H86": 0.12, "O88": -0.13, "H89": 0.14}, "gap_eV": {"r²SCAN+rVV10": 1.81, "HSE06-D3(BJ)": 2.22}, "dipole_e_Å": 0.67}, {"state": "the path's end", "is": "a minimum", "energy_eV": -0.58, "lengths_Å": {"Si49–O85": 1.65, "O88–H86": 0.97, "Si46–H89": 1.49, "O85–H86": 2.9, "O88–H89": 4.96, "Si49–Si46": 3.79}, "stiff_vibrations_per_cm": [1631, 2118, 2127, 2132, 2184, 3481, 3733, 3839], "bonded_neighbours_Å": {"Si46": "H89 1.49, Si28 2.33, Si39 2.34, Si37 2.34", "Si49": "H73 1.50, O85 1.65, Si58 2.37, Si56 2.38", "O85": "H87 0.98, Si49 1.65", "H86": "O88 0.97", "O88": "H90 0.96, H86 0.97", "H89": "Si46 1.49"}, "hirshfeld_charges_e": {"Si46": 0.06, "Si49": 0.23, "O85": -0.3, "H86": 0.16, "O88": -0.24, "H89": -0.08}, "gap_eV": {"r²SCAN+rVV10": 2.11, "HSE06-D3(BJ)": 2.55}, "dipole_e_Å": 0.24}, {"state": "the surface after the step", "is": "a minimum", "lengths_Å": {"Si49–O85": 1.67, "Si46–H89": 1.49, "Si49–Si46": 3.86}, "stiff_vibrations_per_cm": [2122, 2131, 2135, 2163, 3838], "bonded_neighbours_Å": {"Si46": "H89 1.49, Si28 2.33, Si37 2.34, Si39 2.34", "Si49": "H73 1.50, O85 1.67, Si58 2.37, Si56 2.37", "O85": "H87 0.96, Si49 1.67", "H89": "Si46 1.49"}, "hirshfeld_charges_e": {"Si46": 0.06, "Si49": 0.23, "O85": -0.28, "H89": -0.08}, "gap_eV": {"r²SCAN+rVV10": 2.11, "HSE06-D3(BJ)": 2.55}, "band_edges_from_the_vacuum_eV": {"r²SCAN+rVV10": {"highest_filled": -5.11, "lowest_empty": -3.0}, "HSE06-D3(BJ)": {"highest_filled": -5.35, "lowest_empty": -2.8}}, "dipole_e_Å": 0.15}, {"state": "the leaving gas", "is": "a molecule of H₂O", "lengths_Å": {"O88–H86": 0.96}, "stiff_vibrations_per_cm": [1636, 3784, 3888], "bonded_neighbours_Å": {"H86": "O88 0.96", "O88": "H86 0.96, H90 0.96"}, "hirshfeld_charges_e": {"H86": 0.15, "O88": -0.31}, "homo_lumo_gap_eV": {"r²SCAN+rVV10": 7.2, "HSE06-D3(BJ)": 7.96}}]}, "structures": {"about": "Positions in Å of the reacting groups and the atoms that hold them, with the vacuum along +z. The minima and saddles are r²SCAN+rVV10's. The slab is periodic in its plane, so two bonded atoms may be printed a cell apart.", "the path's start": "Si28 5.77 4.01 11.14; Si37 3.94 1.43 12.93; Si39 7.59 1.43 12.93; Si46 5.77 2.92 13.25; Si49 5.77 5.26 15.95; Si56 3.68 5.64 14.96; Si58 7.85 5.64 14.96; H73 5.76 6.28 17.06; O85 5.77 3.90 17.05; H86 5.77 2.67 17.00; H87 5.76 4.20 17.97; O88 5.77 1.52 17.11; H89 6.57 1.15 16.64; H90 4.97 1.15 16.63", "the saddle": "Si28 5.77 4.02 11.14; Si37 3.93 1.43 12.93; Si39 7.60 1.41 12.92; Si46 5.78 2.89 13.23; Si49 5.73 5.51 16.03; Si56 3.65 5.69 14.97; Si58 7.83 5.67 14.98; H73 5.76 6.66 16.99; O85 5.62 4.25 17.25; H86 5.61 3.07 16.96; H87 6.12 4.44 18.05; O88 5.70 1.95 16.66; H89 6.21 1.96 15.82; H90 4.82 1.53 16.42", "the path's end": "Si28 5.77 4.07 10.98; Si37 3.84 1.36 12.96; Si39 7.69 1.36 12.97; Si46 5.77 2.69 12.85; Si49 5.78 4.77 16.02; Si56 3.78 5.59 15.02; Si58 7.77 5.60 15.02; H73 5.76 5.40 17.38; O85 5.82 3.14 16.21; H86 5.05 0.86 17.84; H87 5.69 2.76 17.10; O88 5.36 1.57 18.41; H89 5.77 3.70 13.94; H90 4.62 1.75 19.00"}, "notes_on_the_results": {"doubts": ["The path's start lies 1.58 eV above the adsorbed complex. No path up to it was converged, so a higher saddle may lie there.", "At the path's start Si46–Si49 and O85–H86 parted already. No saddle was located for that, and one may lie higher.", "Another proposed path, which might be lower, came to nothing in DFT. It reacted in another way first."]}, "run_times": ["search for the step's paths with the learned potential PET-MAD and D3(BJ) (90 atoms): 6,816 s on 16 vCPUs (AMD EPYC).", "starts for a second search with the learned potential PET-MAD and D3(BJ) (90 atoms): 278 s on 8 vCPUs (AMD EPYC).", "searches for saddles and their ends with a learned potential, and not DFT (90 atoms): 297 s on one shared H100.", "single points on a second search's paths with the learned potential PET-MAD and D3(BJ) (90 atoms): 84 s on 4 vCPUs (AMD EPYC).", "search for the lowest product with the learned potential PET-MAD and D3(BJ), 2 runs (87 to 90 atoms): 180 to 237 s each on 16 vCPUs (AMD EPYC).", "first guesses at the step's saddles with the learned potential PET-MAD and D3(BJ) (87 atoms): 317 s on 16 vCPUs (AMD EPYC).", "relaxations with a learned potential, and not DFT (87 atoms): 33 s on one shared H100.", "checks of the proposed structures with the learned potential PET-MAD and D3(BJ) (87 atoms): 22 s on 8 vCPUs (AMD EPYC).", "search for adsorbed complexes with the learned potential PET-MAD and D3(BJ), 2 runs (90 atoms): 544 to 644 s each on 16 vCPUs (Intel Xeon).", "single points of a molecule or a capped cluster in HSE06-D3(BJ), ωB97M-V, r²SCAN+rVV10, in a triple-zeta basis, in PySCF, 7 runs (3 to 29 atoms): 12 to 344 s each on 8 vCPUs (AMD EPYC).", "CCSD(T) of a molecule or a capped cluster in a triple-zeta basis, with MP2 in a quadruple-zeta one, in PySCF, 5 runs (23 to 29 atoms): 494 to 1,592 s each on 16 vCPUs (AMD EPYC, Intel Xeon).", "CCSD(T) of a molecule or a capped cluster in a triple-zeta basis, with MP2 in a quadruple-zeta one, in PySCF, 2 runs (3 atoms): 6 to 8 s each on 8 vCPUs (AMD EPYC)."]}